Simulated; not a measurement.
{"formula": "SrMgSnSe4", "space_group": "Fdd2", "property": "relaxed structure and ground state", "method": {"name": "B3LYP", "program": "dft", "in_general": "The crystal is relaxed with density functional theory in a plane-wave PAW code, using B3LYP, a hybrid functional that was fitted to molecules, with a fifth of exact exchange, with spin. DFT starts from a learned potential's guess (PET-MAD or PET-OMat) where that lies near the starting structure, and from the starting structure too where the guess goes far. A few collinear magnetic orders are tried wherever a moment survives, and the relaxation keeps the starting symmetry unless such an order lowers it. All this is at 0 K, for perfectly ordered crystals, without zero-point energy, spin–orbit coupling, a Hubbard U or long-range dispersion forces. Here r²SCAN relaxes each crystal first and searches its magnetic orders. B3LYP then relaxes it again on a coarser k-mesh, and its energy is corrected to the usual mesh by the change that r²SCAN shows between the two. In HSE06, where we tested it, that leaves an error of about 2 meV per atom in an insulator, and up to 20 in a metal. Where both functionals give a crystal no moments and a gap of over 0.15 eV, and r²SCAN shows that the coarser mesh displaces its structure, that is corrected in the same way."}, "values": {"volume_Å3_per_atom": 31.0, "density_g_per_cm3": 4.18, "formation_energy_eV_per_atom": -1.288, "band_gap_eV": 3.05, "least_direct_gap_eV": 3.07, "magnetic_order": "none"}, "structure": {"cell": {"a": 22.47, "b": 22.605, "c": 13.672}, "sites": [["Sr", "8a", 0, 0, 0], ["Sr", "8a", 0, 0, 0.4966], ["Sr", "16b", 0.0022, 0.2475, 0.9977], ["Mg", "16b", 0.0729, 0.3744, 0.2825], ["Mg", "16b", 0.1111, 0.3763, 0.7491], ["Sn", "16b", 0.0702, 0.125, 0.2074], ["Sn", "16b", 0.1136, 0.1248, 0.7463], ["Se", "16b", 0.03, 0.1236, 0.8716], ["Se", "16b", 0.0302, 0.3758, 0.6177], ["Se", "16b", 0.0413, 0.3743, 0.1014], ["Se", "16b", 0.0431, 0.1267, 0.3883], ["Se", "16b", 0.1237, 0.2119, 0.6273], ["Se", "16b", 0.1239, 0.0394, 0.624], ["Se", "16b", 0.1243, 0.0377, 0.1278], ["Se", "16b", 0.1242, 0.2115, 0.1248]], "relaxed_in": "B3LYP", "starting_structure": "a measured one from the Crystallography Open Database", "before_relaxation": {"space_group": "Fdd2", "cell": {"a": 21.76, "b": 21.858, "c": 13.406}, "sites": [["Sr", "8a", 0, 0, 0], ["Sr", "8a", 0, 0, 0.4958], ["Sr", "16b", 0.002, 0.2473, 0.9963], ["Mg", "16b", 0.0738, 0.3746, 0.2809], ["Mg", "16b", 0.1118, 0.3765, 0.7493], ["Sn", "16b", 0.0693, 0.1251, 0.2063], ["Sn", "16b", 0.1148, 0.1246, 0.7467], ["Se", "16b", 0.0317, 0.1232, 0.875], ["Se", "16b", 0.0323, 0.3758, 0.614], ["Se", "16b", 0.0377, 0.3743, 0.1014], ["Se", "16b", 0.0395, 0.1267, 0.3861], ["Se", "16b", 0.1225, 0.2146, 0.6289], ["Se", "16b", 0.1234, 0.037, 0.6249], ["Se", "16b", 0.1241, 0.0352, 0.1288], ["Se", "16b", 0.1236, 0.2144, 0.1262]]}}, "measured": ["Measured at an unlisted temperature: a = 21.760 Å, b = 21.858 Å and c = 13.406 Å (Assoud et al., Chemistry of Materials, 2004; COD 4000405). The relaxed volume is 8.9% larger. In the measured cell, the relaxed fractional coordinates put every atom within 0.09 Å of its measured place."], "notes_on_the_results": {"notes": ["Relaxed SrMgSnSe₄: space group Fdd2, 56 atoms in the primitive cell, 31.00 Å³ per atom, 4.18 g/cm³", "Neighbours: Sr1, Sr2 and Sr3 have 8 Se at 3.31 to 3.46 Å. Mg1 and Mg2 have 4 Se at 2.56 to 2.64 Å [MgSe₄, with angles of 96 to 127°]. Sn1 and Sn2 have 4 Se at 2.54 to 2.58 Å [SnSe₄, with angles of 99 to 122°]. Se1, Se2, Se3, Se4, Se5, Se6, Se7 and Se8 have 1 Sn at 2.54 to 2.58 Å, 1 Mg at 2.56 to 2.64 Å and 2 Sr at 3.31 to 3.46 Å. The shortest Mg–Sn distance is 3.39 Å.", "Formation energy: −1.288 eV per atom, from fcc Sr (space group Fm-3m), hcp Mg (space group P6_3/mmc), grey Sn (space group Fd-3m) and trigonal Se (space group P3_121).", "Magnetism: no moments.", "r²SCAN had relaxed the crystal to 29.27 Å³ per atom.", "Band gap (B3LYP): 3.05 eV, indirect, from a point near k = (0.73, 0, 0) to Γ. At their nearest, the two edges' k-points lie 0.20 Å⁻¹ apart. The least direct gap is 3.07 eV, at Γ. On this structure r²SCAN's gap is 2.29 eV, and its least direct gap is 2.33 eV. Here k is in the reciprocal axes of the conventional cell."]}, "run_times": {"this_calculation": ["The learned potential PET-MAD, first guess at the structure, which DFT may not use (56 atoms): 12 s on 4 vCPUs (Intel Xeon).", "r²SCAN single point, 3 runs (56 atoms): from 55 s to 1.8 min (both of those: 3×3×3 k-mesh) on 16 vCPUs, summing to 3.8 min.", "r²SCAN single point (56 atoms, 4 k-points): 78 s on 4 vCPUs (Intel Xeon).", "r²SCAN relaxation (56 atoms, 9 k-points, 5 steps): 45 s on 16 vCPUs (AMD EPYC).", "B3LYP relaxation (56 atoms, 4 k-points, 6 steps): 4.4 min on 32 vCPUs (AMD EPYC).", "r²SCAN single point with band energies, 3 runs (56 atoms, 9 k-points): from 73 s (bands at 13 k-points) to 1.7 min (bands at 15 k-points) on 16 vCPUs, summing to 4.2 min.", "B3LYP single point with band energies (56 atoms, 4 k-points, bands at 2 k-points): 10 min on 32 vCPUs (Intel Xeon).", "Together these used 10 vCPU-hours."]}}